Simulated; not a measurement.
{"formula": "Bi2CuSbS5", "space_group": "Cmc2_1", "property": "elastic stiffness", "method": {"name": "r²SCAN, from the stresses under strains of about 1% with the atoms relaxed, at 0 K", "program": "dft", "known_error": "In our tests of r²SCAN on semiconductors and insulators without moments, the bulk modulus was typically 6% from the measured one (167 crystals), and the shear modulus 4%, mostly too high (57)."}, "notes": ["The constants are the independent ones, in Voigt's notation, with x along a and y in the plane of a and b.", "The first three moduli are a polycrystal's, as Hill's means of Reuss's and Voigt's bounds, and they give the sound speeds and the Debye temperature. The hydrostatic bulk modulus is a single crystal's, in the limit of zero pressure. The minimum conductivity is Cahill's estimate of what vibrations alone would carry in the same solid fully disordered, at high temperature, and isn't the crystal's.", "An elastically stable crystal can still have unstable vibrations.", "The values leave out spin–orbit coupling.", "The remaining notes are on the crystal's structure and ground state.", "The ground state's two gaps alone don't show whether spin–orbit coupling has inverted the bands.", "r²SCAN puts Cu's and Ag's filled d levels too high, so such a compound's gap is typically 0.6 to 1.1 eV too narrow, and can close.", "With spin–orbit coupling a gap in r²SCAN is usually too narrow, unless the bands are inverted, so it needn't be nearer the real one than the gap without."], "structure": {"cell": {"a": 3.904, "b": 17.755, "c": 12.23}, "sites": [["Bi", "4a", 0, 0.084, 0], ["Bi", "4a", 0, 0.112, 0.3926], ["Cu", "4a", 0, 0.4278, 0.1997], ["Sb", "4a", 0, 0.229, 0.6421], ["S", "4a", 0, 0.0474, 0.5988], ["S", "4a", 0, 0.2962, 0.9566], ["S", "4a", 0, 0.3029, 0.2682], ["S", "4a", 0, 0.3702, 0.6598], ["S", "4a", 0, 0.4844, 0.3692]], "relaxed_in": "r²SCAN", "starting_structure": "a calculated one from the Alexandria database"}, "values": {"bulk_modulus_GPa": 33.5, "shear_modulus_GPa": 17.4, "young_modulus_GPa": 44.5, "poisson_ratio": 0.28, "elastically_stable": true, "elastic_constants_GPa": {"C11": 108, "C12": 20.9, "C13": 27.2, "C22": 35.4, "C23": 19.7, "C33": 54.7, "C44": 21.4, "C55": 19.2, "C66": 10.6}, "density_g_per_cm3": 5.98, "hydrostatic_bulk_modulus_GPa": 29.9, "bulk_modulus_bounds_GPa": [29.9, 37.1], "shear_modulus_bounds_GPa": [15.8, 18.9], "universal_anisotropy_index": 1.2, "bulk_over_shear_modulus": 1.93, "young_moduli_along_x_y_z_GPa": [90.1, 27.0, 41.2], "linear_compressibilities_along_x_y_z_per_TPa": [2.79, 21.5, 9.15], "longitudinal_sound_speed_km_per_s": 3.08, "transverse_sound_speed_km_per_s": 1.7, "mean_sound_speed_km_per_s": 1.9, "debye_temperature_K": 197, "minimum_lattice_thermal_conductivity_W_per_m_K": 0.44}, "ground_state": {"method": "r²SCAN", "program": "dft", "energy_above_hull_meV_per_atom": 64, "magnetic_order": "none"}, "run_times": {"this_property": ["r²SCAN relaxation in a fixed cell for the elastic constants, 7 runs (18 atoms, 144 k-points): from 29 s (6 steps) to 3.1 min (7 steps) on 16 vCPUs, summing to 10 min.", "r²SCAN single point for the elastic constants (18 atoms, 144 k-points): 13 s on 16 vCPUs (AMD EPYC).", "Together these used 2.9 vCPU-hours."]}}